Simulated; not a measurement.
{"property": "adsorption energy", "adsorbate": "SiH4", "adsorbate_name": "silane", "adsorbate_formula": "H4Si", "surface": "bare ZrN(100)", "series": ["Adsorption of the hydrides of Si, P, S and Cl on bare ZrN(100), changing the element", "Adsorption of the chlorosilanes on bare ZrN(100), changing the number of Cl", "Adsorption of SiH4 on the bare (100) faces of cubic nitrides and carbides, changing the compound"], "definition": "The energy of the slab with one adsorbate, less those of the relaxed clean slab and the free adsorbate, so that a negative one means binding. It has no zero-point, thermal or spin–orbit term.", "method": "Plane-wave PAW DFT, with a dipole correction and Gaussian smearing of 0.2 eV, extrapolated to none. r²SCAN+rVV10 relaxed the slabs at a cutoff of 570 eV with a shifted 2×2 mesh, and their energies are single points with a Γ-centred 3×3 mesh. rev-vdW-DF2, vdW-DF2 and RPBE each relaxed the lowest structure and its references again, with no search of its own (so a looser form may be lower in it) and with the slab scaled to its own lattice, at 510 eV (570 for vdW-DF2). The free adsorbate is in a box, at Γ with 0.01 eV of smearing. The DFT code's cutoffs are the middle of a smooth edge, and its single points have its search for lower electronic states. The slab's runs have no spin.", "slab": "The slab was cut from the bulk crystal, with 4 atomic layers. The lowest 2 are held at the bulk's places. Its cell has 52 Zr and 52 N, and one adsorbate on one side, which is 0.73 per nm².", "search": "The learned potential PET-MAD with D3 and another learned potential proposed poses from 208 starts and 48 further moves. DFT took a few steps in 8 trials, and went on to relax 2. The search was for the whole molecule, and didn't look for its reactions, whose products may lie much lower. Starts were put in contact, so a barrier may lie between the gas and a structure here.", "known_errors": "Against 5 measured energies of small molecules on RuO₂, IrO₂ and TiN, r²SCAN+rVV10 failed our check. It missed them by 0.47 eV on average (41% of their mean), mostly binding too strongly. The other methods' errors in the energies were 31% in rev-vdW-DF2, 17% in vdW-DF2 and 36% in RPBE. None of those adsorbates had Si. Against the RPA on its own structures, on Cu, Ru, Mo and TiN, r²SCAN+rVV10 bound molecules more strongly by 0.42 eV on average (44%, in 38 cases), and atoms and radicals by 0.45 eV (12%, in 17). rev-vdW-DF2 did so by 21% and 13%. In 70 random cases, two searches that were at least as thorough as this one differed by over 0.05 eV in five (by up to 1.2 eV, or about 50%), and in a sixth only one of them found a minimum with the molecule whole. So a lower structure is missed in a few per cent or more. In 25 cases, 1.3 to 2 times the area moved the energy by 0.02 eV on average (1%), and 0.19 at most. On ten metallic faces two more held layers moved CO's and O's energies by 0.06 eV on average (2%), and by 0.13 at most.", "doubts": ["Some of these results are doubtful; see the notes after them."], "adsorption_energy_eV": {"r²SCAN+rVV10": -1.25, "rev-vdW-DF2": -0.96, "vdW-DF2": -0.38, "RPBE": -0.23}, "agreement": "The 4 functionals agree on the sign. They span 1.02 eV, or 82% of r²SCAN+rVV10's value.", "in_r²SCAN+rVV10": {"geometry": {"about": "A bond here is a distance within 0.4 Å of the sum of two covalent radii, or 0.3 Å with H.", "binding": "Its Si is bonded to 1 N of the surface; 4 of its H are each bonded to 1 Zr of the surface.", "bonds_to_the_surface": {"adsorbate Si (which had bonds to 4 H) to surface N (which had bonds to 5 Zr)": {"ang": [1.74], "bond_index_ICOBI": [0.8]}, "adsorbate H (which had bonds to 1 Si) to surface Zr (which had 5 N among its neighbours)": {"ang": [2.27, 2.27, 2.27, 2.27], "bond_index_ICOBI": [0.15, 0.15, 0.15, 0.15]}}, "height_of_its_lowest_Si_over_the_outermost_N_and_Zr_ang": 1.77, "its_most_changed_bonds_free_and_adsorbed_ang": {"Si–H": [[1.481, 1.595], [1.481, 1.594], [1.481, 1.594], [1.481, 1.594]]}, "largest_move_in_the_slab_but_for_H_ang": {"Zr": 0.12}, "shortest_distance_to_its_periodic_images_ang": 8.62}, "parts_of_the_energy_eV": {"straining_the_slab": 0.3, "straining_the_adsorbate": 4.58, "joining_the_two_in_those_shapes": -6.13}, "rVV10's_term_within_the_whole_eV": -0.26, "bader_charges_e": {"net_on_the_adsorbate's_atoms": -0.05, "at_its_closest_bonds_before_and_after": {"adsorbate Si (which had bonds to 4 H)": [2.77, 2.81], "surface N (which had bonds to 5 Zr)": [-1.93, -2.16], "adsorbate H (which had bonds to 1 Si)": [-0.69, -0.72], "surface Zr (which had 5 N among its neighbours)": [1.99, 2.02]}}, "dipole_of_the_free_adsorbate_debye": 0.0, "work_function_clean_and_covered_eV": [2.3, 2.57], "d_band_centre_of_the_clean_site_from_the_fermi_level_eV": {"Zr": 1.4}, "vibrations": {"about": "Harmonic and unscaled. The slab is fixed but for atoms bonded to the adsorbate (unless 6.5 or more times as heavy as their partner), so some modes are partly the slab's. The zero-point change is with all of it fixed. The adsorbed list has only modes with over 12% of their kinetic energy on the adsorbate, so it may lack the Si–N stretching against the surface, in which mostly the slab's lighter atom moves. Modes against the surface are rough, and those under 100 cm⁻¹ aren't listed.", "free_per_cm": [2243, 2243, 2242, 2233, 977, 977, 908, 907, 907], "adsorbed_per_cm": [1710, 1622, 1618, 1492, 1156, 1054, 1051, 1027, 811, 760, 759, 498, 367, 278, 236, 235], "change_of_zero_point_energy_on_adsorption_eV": 0.02}, "structure": {"about": "In Å, from the slab's nearest atom, with z along the outward normal.", "cell_ang": [[11.67, 0.0, 0.0], [0.0, 11.67, 0.0], [0.0, 0.0, 24.0]], "adsorbate": ["Si 0.00 0.00 1.74", "H 0.30 -1.53 2.05", "H 1.53 0.30 2.06", "H -1.53 -0.30 2.06", "H -0.30 1.54 2.05"], "nearest_atoms_of_the_slab": ["N 0.00 0.00 0.00", "Zr 0.47 -2.35 -0.05", "Zr -0.47 2.35 -0.05", "Zr 2.35 0.47 -0.05", "Zr -2.35 -0.47 -0.05", "N 1.80 2.70 0.03", "N -1.80 -2.70 0.03", "N 2.70 -1.80 0.03", "N -2.70 1.80 0.03", "N -0.91 4.50 0.06", "N 0.91 -4.50 0.06", "N -4.50 -0.90 0.06", "N 4.50 0.90 0.06"]}}, "as_the_other_functionals_relaxed_it": {"rev-vdW-DF2": {"lattice_longer_by_percent": 0.0, "bond_from_its_Si_to_N_ang": 1.76}, "vdW-DF2": {"lattice_longer_by_percent": 2.4, "bond_from_its_Si_to_N_ang": 1.77}, "RPBE": {"lattice_longer_by_percent": 0.9, "bond_from_its_Si_to_N_ang": 1.77}}, "orbital_levels_from_the_vacuum_eV": {"about": "An empty level within 1.2 eV of the vacuum is left out.", "r²SCAN+rVV10": {"free_adsorbate": {"highest_filled": -8.83}}}, "notes_on_the_results": {"doubts": ["In r²SCAN+rVV10, the DFT code gave the warning density_in_vacuum for the slab with the adsorbate.", "In RPBE, the DFT code gave the warning density_in_vacuum for the slab with the adsorbate."]}, "runs_below": "They are those on the slab with its adsorbate, and any that ran out of memory. The references' had like inputs, and are left out with their warnings. The first steps were stopped after six on purpose, which the DFT code can call a failure.", "run_times": ["relaxations with a learned potential, and not DFT (109 atoms): 19 s on one shared H100.", "search for poses with the learned potential PET-MAD-S 1.6.0 and D3 (109 atoms): 1,282 s on 16 vCPUs (AMD EPYC).", "r²SCAN+rVV10 first steps from several poses in the DFT code, 2 runs (109 atoms): 943 to 1,085 s each on 8 vCPUs (AMD EPYC).", "r²SCAN+rVV10 relaxation (109 atoms): 271 s on 8 vCPUs (AMD EPYC).", "r²SCAN+rVV10 forces at displaced structures, for vibrations, in the DFT code (109 atoms): 3,587 s on 8 vCPUs (AMD EPYC).", "r²SCAN+rVV10 single point (109 atoms): 523 s on 16 vCPUs (Intel Xeon).", "rev-vdW-DF2 relaxation (109 atoms): 161 s on 8 vCPUs (AMD EPYC).", "rev-vdW-DF2 single point (109 atoms): 87 s on 16 vCPUs (AMD EPYC).", "vdW-DF2 relaxation (109 atoms): 209 s on 8 vCPUs (AMD EPYC).", "vdW-DF2 single point (109 atoms): 110 s on 16 vCPUs (AMD EPYC).", "RPBE relaxation (109 atoms): 145 s on 8 vCPUs (AMD EPYC).", "RPBE single point (109 atoms): 80 s on 16 vCPUs (AMD EPYC)."]}